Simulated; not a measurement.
{"formula": "Sr3GeO5", "space_group": "P4/ncc", "property": "point defect", "of": {"defect": "As on Ge's site"}, "method": {"name": "r²SCAN supercell at one k-point, searched from several starting structures in PBEsol, relaxed in VASP, given its energies by single points in our DFT code, corrected for its size, and set against HSE06's band edges", "program": "VASP 6.6.1 for the supercells' structures, with our DFT code for their energies, our DFT code for the band edges and the permittivity, and pydefect 0.10.1 for the correction", "known_error": "Twenty donors' levels were 0.15 eV from measured ones on average, but the seven deeper than 0.1 eV were 0.4 off and the worst 1.4; formation energies were 0.5 eV off for Schottky and Frenkel pairs, nearly all in halides, and a like calculation of neutral oxygen vacancies was 0.8 eV off. All those tests but the oxygen vacancies' had VASP's energies for the supercells, and not our DFT code's. The cells weren't relaxed again in our DFT code, which would usually change the energies only slightly. A capture's relaxation and emission peak are more sensitive to that."}, "notes": ["Charges from +1 to −1 were calculated, in a supercell of 72 atoms whose images lie 10.0 Å apart. There, at one mean-value k-point, away from Γ, VASP relaxed ten defect structures with PBEsol, and then, with r²SCAN, the best at each charge that the defect held. A relaxation stops, often at its first step in the second functional, once it is predicted to gain under 4 meV more in the first or 8 meV in the second, and that gain is counted. One that runs out of steps may have up to 50 meV left. The size correction (after Kumagai and Oba) uses a static permittivity of 11.0 to 14.0 by axis.", "The remaining notes are on the crystal's structure and ground state.", "The gap in r²SCAN is typically 20 to 30% too narrow, by our tests."], "caution": "Some of these results are doubtful; see the notes after them.", "structure": {"origin_choice": 2, "cell": {"a": 7.073, "c": 11.117}, "sites": [["Sr", "4c", 0.25, 0.25, -0.0114], ["Sr", "8f", 0.0559, 0.9441, 0.25], ["Ge", "4b", 0.75, 0.25, 0], ["O", "4c", 0.25, 0.25, 0.2079], ["O", "16g", 0.163, 0.5755, 0.4023]], "relaxed_in": "r²SCAN", "starting_structure": "a calculated one from the Materials Project"}, "values": {"host_band_gap_eV": 4.62, "stable_charges": [1, -1], "transition_levels": [{"charges": "+1/-1", "above_valence_band_eV": 3.21, "below_conduction_band_eV": 1.41}], "formation_energy_with_fermi_level_at_valence_band_top_eV": {"+1": -2.17, "0": 1.44, "-1": 4.26}, "formation_energy_with_fermi_level_in_mid_gap_eV": 0.15, "growth_for_these_energies": {"favours_the_defect": "most", "chemical_potentials_from_elements_at_0_K_eV": {"As": 0.0, "Ge": -1.36}, "in_equilibrium_with": ["the phases into which the crystal would decompose, in its place", "elemental As", "solid SrO from the Materials Project", "solid Sr₂GeO₄ from the Materials Project", "solid Sr₃(AsO₄)₂ from the Materials Project"]}, "capture_of_a_carrier": {"charge_before": -1, "captures": "hole", "zero_phonon_line_eV": 2.82, "relaxation_energy_eV": 1.28, "mean_phonon_energy_meV": 49, "huang_rhys_factor": 26.0, "classical_barrier_to_nonradiative_capture_eV": 0.47, "emission_peak_if_radiative_eV": 1.54, "emission_width_at_300_K_eV": 0.69}}, "ground_state": {"method": "r²SCAN", "program": "our DFT code", "energy_above_hull_meV_per_atom": 6, "magnetic_order": "none"}, "notes_on_the_results": {"notes": ["Aligned by the mean electrostatic potential, HSE06's valence-band top lies 0.75 eV below r²SCAN's, and its conduction-band bottom 0.21 eV above r²SCAN's, whose gap is 3.67 eV with the supercell's settings. Unless it is said below, a deep level stays put while those edges move, so its depth changes by that edge's shift.", "The formation energies and levels are from single points in our DFT code with r²SCAN, at the same k-point, on the structures that VASP relaxed: the perfect cell's and the defect's at charges of +1, 0 and −1. The elements' energies are our DFT code's too, as the chemical potentials are. The structures, the spins, the orbitals that decide which states count and the relaxation that follows a capture are VASP's. So are r²SCAN's own gap and band edges above, and the energy by which the perfect crystal traps a carrier, which therefore compares only roughly with the energies here.", "The level (+1/−1) takes more than one electron at once (negative U), and there the charge 0 lies 0.39 eV higher.", "At a charge of +1, it has 4 O at 1.70 Å, where Ge had 4 O at 1.76 Å. At a charge of −1, it has 4 O at 1.82 to 1.99 Å, where Ge had 4 O at 1.76 Å, and lies 0.4 Å off the site, and one O atom has moved 0.9 Å off its site.", "These energies put the crystal 6 meV per atom above its competing phases of other formulas, which is within the functional's error, so it is taken as level with them, which narrows the chemical potentials' range or fixes them.", "At a charge of −1 the defect can capture a hole from the valence-band top, which frees 2.82 eV. The atoms then move, by 3.6 amu^½ Å in mass-weighted distance, and give 1.28 eV to phonons, so the emission peaks at 1.54 eV. Of that relaxation, 0.40 eV is the correction for the cell's size, mostly for the ions' polarisation beyond it. The motion and its forces are only those within the cell. By the forces that set off that motion, the phonons' mean energy is 49 meV, and so the Huang–Rhys factor is 26. That makes the band 0.59 eV wide at half its height in the cold, and 0.69 eV at 300 K. The two states' parabolas cross 0.47 eV up, which is the classical barrier to capture without light. Any error in HSE06's gap passes into these energies. This capture is at the level (0/−1), 2.82 eV above the valence-band top and 1.80 eV below the conduction-band bottom. That isn't among the levels above, since the state at a charge of 0 misses being stable by 0.39 eV where it comes nearest. In that state, with one unpaired electron and 86% of the atoms' spin on two O and one As, it has 4 O at 1.76 to 1.86 Å, where Ge had 4 O at 1.76 Å. Stiff modes rule the phonons' mean energy, so the Huang–Rhys factor is a lower bound. The hole is taken from its band's edge, though by this method it first traps itself in this crystal, by 0.84 eV, which would lower the zero-phonon line by as much. In our tests in GaN, this method's emission peaks were 0.15 to 0.9 eV too low.", "O₂ is taken as no richer than at 1000 K and 1 bar, and all else is at 0 K. With the Fermi level less than 2.17 eV above the valence-band top, or less than 0.37 eV below the conduction-band bottom, its energy is below zero, so it would form until it had pushed the Fermi level back.", "Only the nearest neighbours are listed, so longer bonds may be left out. HSE06 often makes so wide a gap too narrow, by a few tenths of an eV or, in the widest, by over 2 eV, so levels may lie further from one edge or both than is given, and one just inside the true gap may be missed. The edges' error also passes into the formation energies of charged states, and of those with a shallow or localised carrier.", "The remaining notes are on the crystal's structure and ground state.", "The crystal's relaxation moved far from the starting structure."]}, "run_times": {"this_property": ["Our DFT code, r²SCAN single point (36 atoms, 16 k-points): 11 s on 4 vCPUs (AMD EPYC).", "Our DFT code, HSE06 single point with band energies (36 atoms, 18 k-points, bands at 1 k-point): 2.1 min on 16 vCPUs (AMD EPYC).", "Our DFT code, r²SCAN single point with band energies (36 atoms, 32 k-points, bands at 4 k-points): 17 s on 4 vCPUs (AMD EPYC).", "Our DFT code, r²SCAN DFPT Γ-point phonons, permittivity and Born charges with their ground state (36 atoms, 16 k-points, further k-points of its own for the field's response): 82 s on 16 vCPUs (AMD EPYC).", "pydefect, finite-size charge corrections, 10 runs: 2 to 3 s each on 4 vCPUs (Intel Xeon), summing to 22 s.", "Our DFT code, r²SCAN single point, 4 runs (72 atoms, 1 k-point): from 25 s to 74 s (spin-polarised) on 4 vCPUs (Intel Xeon), summing to 3.0 min.", "Its runs, timed or not, include those on the perfect crystal, and any on an element, but not those behind its hull of competing phases."]}}